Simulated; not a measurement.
{"formula": "CrMnFe14", "space_group": "Cmmm", "property": "magnetic ground state among collinear orders", "method": {"name": "r²SCAN", "program": "dft", "known_error": "On metals of V to Ni other than oxides and halides in our tests, it told rightly whether a magnet has a net moment or is an antiferromagnet in 82 of 96, made strong magnets' net moments 14% too large on average, and gave moments to 13 of 22 that have no magnetic order. Its competing phases and elements may have used any of our builds. Put on one zero, their energies agreed within 0.13 meV per atom in nine of ten, but about one magnetic run in fifty ended in another state."}, "notes": ["The moments are spins alone, and a site's is that within a sphere whose radius is about 0.4 of its atom's shortest bond.", "A label such as Fe1 counts that element's sites, in the structure's order.", "Moments that are too large can reverse the polarisation's sign, as they do in iron.", "r²SCAN puts the magnetic metals Cr, Fe and Co too low in energy beside many of their compounds, so one that has been made can seem unstable, most of all where that element is among its competing phases.", "In our tests r²SCAN made most magnetic metals' net moments too large, a few by over half. A weak moment can be several times too large, and even a large one may not be real."], "caution": "Some of these results are doubtful; see the notes after them.", "structure": {"cell": {"a": 5.753, "b": 8.128, "c": 8.143}, "sites": [["Cr", "2a", 0, 0, 0], ["Mn", "2b", 0.5, 0, 0], ["Fe", "2c", 0.5, 0, 0.5], ["Fe", "2d", 0, 0, 0.5], ["Fe", "4e", 0.25, 0.25, 0], ["Fe", "4f", 0.25, 0.25, 0.5], ["Fe", "8n", 0, 0.2531, 0.2481], ["Fe", "8o", 0.2506, 0, 0.2574]], "relaxed_in": "r²SCAN", "starting_structure": "a calculated one from the Alexandria database"}, "values": {"magnetic_order": "ferrimagnetic", "kind_of_order_is_decided_in_this_method": true, "net_moment_μB_per_formula_unit": 36.41, "magnetisation_T": 2.23, "site_moments_μB": {"Cr": -2.85, "Mn": 3.15, "Fe1": 2.75, "Fe2": 2.71, "Fe3": 2.63, "Fe4": 2.85, "Fe5": 2.73, "Fe6": 2.76}, "spin_polarisation_at_fermi_level_percent": -49, "list_of_orders": [{"order": "the ground state's order (spins opposed in none of the Fe1–Fe6 pairs at 2.44 Å, none of the Fe3–Fe5 pairs at 2.48 Å, all of the Cr–Fe3 pairs at 2.49 Å, none of the Fe3–Mn pairs at 2.49 Å and none of the Fe1–Fe4 pairs at 2.49 Å)", "energy_meV_per_magnetic_atom": 0}, {"order": "Cr and Mn opposed to Fe (spins opposed in none of the Fe1–Fe6 pairs at 2.44 Å, none of the Fe3–Fe5 pairs at 2.48 Å, all of the Cr–Fe3 pairs at 2.49 Å, all of the Fe3–Mn pairs at 2.49 Å and none of the Fe1–Fe4 pairs at 2.49 Å)", "energy_meV_per_magnetic_atom": 26}, {"order": "spins opposed in all of the Fe1–Fe6 pairs at 2.44 Å, none of the Fe3–Fe5 pairs at 2.48 Å, all of the Cr–Fe3 pairs at 2.49 Å, none of the Fe3–Mn pairs at 2.49 Å and all of the Fe1–Fe4 pairs at 2.49 Å", "energy_meV_per_magnetic_atom": 99}]}, "ground_state": {"method": "r²SCAN", "program": "dft", "energy_above_hull_meV_per_atom": 40}, "notes_on_the_results": {"notes": ["By their coarse meshes of k-points, the list's energies can be several meV off.", "The polarisation is averaged over about 0.1 eV, and is negative since it favours the minority spin.", "Spins are parallel out to 2.47 Å, and opposed in all of the Cr–Fe3 pairs at 2.49 Å and in none of the Fe1–Fe4 pairs at 2.49 Å.", "This is the lowest state found from 88 collinear starts. The list's distances and energies, per Cr or Mn or Fe atom, are from rougher runs with fewer k-points, on the structure relaxed from parallel spins. Some spins of a parallel start turned over by themselves, so there is no relaxed parallel state to compare with. The list leaves out further states, from +133 up."]}}